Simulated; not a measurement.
{"property": "binding of a point defect to a dislocation", "host": "GaAs", "host_structure": "zinc-blende", "dislocation": "30° Shockley partial", "burgers_vector": "1/6⟨112⟩, 2.31 Å long", "line": "⟨110⟩", "glide_plane": "{111}", "core": "Ga core", "form": "glide set, with its core atoms paired along the line", "defect": "Ni in place of Ga", "series": ["Substitutes for Ga, and its vacancy, at the 30° Shockley partial (Ga core) in GaAs, by defect", "Ni in place of Ga at the dislocations of GaAs, by dislocation"], "definition": "The defect's energy in the perfect crystal less that at its best place found at the core, each over the same cell without it, so that a positive value means attraction. The defect is defined by the atoms added and removed, and may take any shape. The main value has the Fermi level at the middle of each method's own gap, and on each side the charge that HSE06 makes stable there, among those found. The cores' own bands keep their filling.", "cell": "A periodic cell of 576 atoms, 16.0 Å long along the line, has two straight dislocations of opposite sign, joined by a ribbon of intrinsic stacking fault. Each lies 19 Å from the nearest other, and the cell was strained to cancel its mean stress, except along the line. The two cores are chemically unlike, and can carry opposite charges, which shifts each one's electrostatic potential. One dislocation takes the defect.", "method": "Plane-wave PAW DFT in our DFT code, at 0 K, with no vibrations or spin–orbit coupling. Every run has a cutoff of 330 eV (the middle of its fade, and below the program's default for many elements), with our DFT code's larger frozen core for As, and Gaussian smearing of 0.01 eV. r²SCAN relaxed the structures, at its own lattice. The values in HSE06 and a dielectric-dependent r²SCAN hybrid (8.6% exact exchange, which is 1/ε∞ in r²SCAN) are single points on those. Each supercell's energy follows our DFT code's search for lower electronic states, magnetic ones included. The reference is a perfect supercell of 576 atoms with the same length along the line. Forces are under 0.02 eV/Å, at the k-point (¼, ¼, ¼). Charged cells have Kumagai and Oba's correction, with r²SCAN's static permittivity (a mean of 13.7), and the two cells are aligned by the potential at the atoms farthest from the cores. A charge counts only where our own test finds its carriers bound to the defect, and not spread through the cell or along a core. A carrier that only a hybrid's own relaxation would trap is missed.", "search": "At the core the learned potential PET-OMat made 62 relaxations, from unlike sites and from random leaps. At each charge of the main search another learned potential relaxed 42 starts. DFT relaxed 18 structures: the lowest of those and some sites picked for their strain or bonding, and at other charges its own lowest, and some for their likeness to the crystal's best. The perfect crystal was searched likewise, with 4 in DFT.", "known_errors": "This kind of calculation missed its small check against measurements. In Si, r²SCAN binds neutral O 44% and neutral B 90% more strongly than measured, and neutral Au 53% more weakly, though measurements average over sites. A weaker check of sites, mostly against images of nitride alloys, passed with 9 of 10: in eight cases in GaN, AlN and diamond (four from one experiment) r²SCAN puts the solute on the observed side of the core, as its size alone would, and in GaN it picks the dislocation that gathers more Al, but not the one that gathers more Mg. Binding energies in other hosts, and the charge levels, are unchecked. In 15 repeats, a cell with 1.8 times the atoms changed r²SCAN's binding by 0.025 eV (3%) on average, and by up to 0.08 eV (20%) for a charged dopant in GaAs. In 5, a longer line changed it by 0.016 eV (1%) on average. In 29 random cases, two searches from different seeds, one twice as wide and neither with exchanges of atoms, gave main values within 0.05 eV in 25. For a vacancy and an interstitial in SiC they differed by 0.6 and 0.7 eV (19 and 66%). In 6 cases the energy at some charge differed by over 0.1 eV, so the other charges and the levels are less sure. On 67 bindings in 14 semiconductors, r²SCAN in VASP differed by 0.024 eV (2%) on average, and at most by 0.18 eV (43%), for Cu in InP. That leaves out five in which VASP ended in another spin state, and those in which it gave no value. In 58 tests of r²SCAN, PBEsol and RPBE on small cells, these settings gave forces within 0.5% of those at 600 eV with the default cores.", "charge": {"at_the_core": 0, "in_the_perfect_crystal": -1}, "binding_energy_eV": {"r²SCAN": 0.42, "HSE06": 0.38, "dielectric-dependent r²SCAN hybrid": 0.33}, "by_charge": {"+1": {"r²SCAN at the core": "3 As + 1 Ga at 2.27–2.54 Å, 0.0 μB, but not stable while the clean core is neutral, so the core itself may hold these carriers", "r²SCAN in the perfect crystal": "leaves holes in a band"}, "0": {"r²SCAN at the core": "3 As + 1 Ga at 2.28–2.49 Å, 1.0 μB", "r²SCAN in the perfect crystal": "4 As at 2.35 Å, 3.0 μB", "binding_eV": {"r²SCAN": 0.61, "HSE06": 0.95}}, "−1": {"r²SCAN at the core": "4 As at 2.37–2.43 Å, 2.0 μB", "r²SCAN in the perfect crystal": "4 As at 2.35–2.37 Å, 2.0 μB"}, "−2": {"r²SCAN at the core": "4 As at 2.34–2.39 Å, 1.0 μB, but not stable while the clean core is neutral, so the core itself may hold these carriers", "r²SCAN in the perfect crystal": "4 As at 2.32–2.35 Å, 1.0 μB, and metastable, as freeing carriers to a band gains 0.08 eV"}}, "charge_levels": {"about": "Transitions between the charges that count, in eV above the perfect crystal's valence edge, so with no shallow, hydrogen-like ones. HSE06 has only the charges that r²SCAN makes stable, or nearly so, in or near its gap, at the core or in the crystal. The core's are given only within the window in which the clean core stays neutral, as judged by the clean array's bands and by opening a bond to trap two carriers.", "r²SCAN": {"crystal's_gap": 0.96, "in_the_perfect_crystal": {"0/−1": 0.29}, "window": [0.18, 0.88], "at_the_core": {"0/−1": 0.77}, "binding_eV_with_the_Fermi_level_at_the_window's_ends": [0.61]}, "HSE06": {"crystal's_gap": 1.36, "in_the_perfect_crystal": {"0/−1": 0.11, "−1/−2": 1.26}, "window": [0.42, 1.27], "at_the_core": {"0/−1": 0.89}, "binding_eV_with_the_Fermi_level_at_the_window's_ends": [0.64]}}, "by_place": {"about": "r²SCAN's binding at each unlike place that it relaxed, with the charge 0 there and in the perfect crystal.", "columns": ["x from the core's middle (Å)", "y", "the clean site's volume (% over the crystal's)", "nearest atoms", "binding (eV)"], "rows": [[0.2, 0.6, -0.4, "3 As + 1 Ga at 2.28–2.49 Å, with 1 μB, for 3 in the crystal", 0.61], [0.0, 0.6, -1.0, "3 As + 1 Ga at 2.27–2.50 Å, with 1 μB, for 3 in the crystal", 0.6], [1.8, -2.7, 5.0, "4 As at 2.35–2.41 Å, with 1 μB, for 3 in the crystal", 0.12], [-3.1, 0.5, 0.2, "4 As at 2.35–2.36 Å", 0.1], [11.1, -9.4, 0.0, "4 As at 2.35 Å", 0.01, "between the dislocations"], [-1.1, 3.9, -4.7, "4 As at 2.32–2.36 Å", -0.01]]}, "structures_in_r²SCAN": {"about": "Of the main states. Atoms are given in Å from the guest, with z along the line, and at the core y normal to {111}. The crystal's nearest neighbours are 2.45 Å apart. A Löwdin charge depends on its basis, and suits only a comparison of the two places.", "clean_core": {"period_ang": 8.02, "in_8.02_ang_of_line": {"rings_of_3_4_5_or_7_atoms": {"5": 3}, "atoms_without_their_four_usual_neighbours": {"Ga bonded to 3 As and 1 Ga": 2}}, "shortest_and_longest_bonds_ang": {"Ga–As": [2.41, 2.56], "Ga–Ga": [2.48, 2.48]}, "least_and_greatest_bond_angle_deg": [88, 129]}, "at_the_core": {"ang_from_the_core's_middle": 0.7, "side": "the extra half-plane's (compressed)", "clean_site's_Voronoi_volume_percent_over_the_crystal's": -0.4, "clean_site's_neighbours": {"As": 3, "Ga": 1}, "electron's_potential_energy_at_the_clean_site_over_the_far_atoms'_eV": 0.65, "nearest_atoms": "3 As + 1 Ga at 2.28–2.49 Å", "ang_off_its_site": 0.21, "host_atoms_that_moved_over_0.3_bonds": 0, "Lowdin_charge_e": 0.68, "moment_added_to_the_cell_muB": 1.0, "guest's_Hirshfeld_moment_muB": 0.78, "atoms": ["Ni 0.00 0.00 0.00", "As -2.11 -0.86 -0.14", "As 1.77 -0.88 -1.26", "As -0.11 2.27 -0.59", "Ga -0.28 0.12 2.47", "Ga 3.08 -0.14 0.73", "As 1.91 -0.94 2.75", "Ga -1.28 3.28 1.30", "Ga -1.92 -3.33 0.03", "Ga -3.50 -0.16 1.72", "Ga 2.13 3.19 -0.86", "Ga -3.19 -0.10 -2.30", "Ga 1.67 -3.33 -1.54", "As -0.15 2.43 3.27", "As 3.29 2.32 1.08", "Ga -1.19 3.11 -2.61", "As -2.18 -0.92 3.67"]}, "in_the_perfect_crystal": {"nearest_atoms": "4 As at 2.35–2.37 Å", "ang_off_its_site": 0.1, "host_atoms_that_moved_over_0.3_bonds": 0, "Lowdin_charge_e": 0.81, "moment_added_to_the_cell_muB": 2.0, "guest's_Hirshfeld_moment_muB": 1.25, "charge_correction_eV": 0.05, "atoms": ["Ni 0.00 0.00 0.00", "As 1.12 -0.80 1.90", "As -0.07 2.36 -0.14", "As -2.25 -0.73 -0.14", "As 1.03 -0.73 -2.01", "Ga 0.00 0.00 3.91", "Ga -1.17 3.26 1.85", "Ga 3.42 0.00 1.94", "Ga -3.47 0.01 1.85", "Ga 2.21 3.26 -0.10", "Ga 1.14 -3.23 1.94", "Ga -2.34 -3.18 -0.10", "Ga 3.36 0.01 -2.08", "Ga 1.11 -3.18 -2.08", "Ga -0.03 0.01 -4.07", "Ga -3.50 0.01 -2.08", "Ga -1.19 3.29 -2.08"]}}, "run_times": ["r²SCAN relaxation of the host alone in the dipole's cell, with a search for lower electronic states, in our DFT code (576 atoms): 48 s on one H200.", "a search of a defect's sites and shapes, with the learned potential PET-OMat, 2 runs (576 atoms): 169 to 282 s each on 16 vCPUs (AMD EPYC).", "r²SCAN relaxation of the defect in the dipole's cell, with a search for lower electronic states, in our DFT code, 18 runs (576 atoms): 110 to 202 s each on one H100.", "relaxations with a learned potential, and not DFT, 8 runs (576 atoms): 4 to 11 s each on one shared H100.", "HSE06 single point of the defect in the dipole's cell, with a search for lower electronic states, in our DFT code, 5 runs (576 atoms): 256 to 420 s each on one H100.", "HSE06 single point of the host alone in the dipole's cell, with a search for lower electronic states, in our DFT code (576 atoms): 93 s on one H100.", "r²SCAN relaxation of carriers that the clean core traps, in the dipole's cell, with a search for lower electronic states, in our DFT code, 2 runs (576 atoms): 45 to 261 s each on one H200.", "HSE06 single point of carriers that the clean core traps, in the dipole's cell, with a search for lower electronic states, in our DFT code (576 atoms): 93 s on one H200.", "dielectric-dependent r²SCAN hybrid single point of the defect in the dipole's cell, with a search for lower electronic states, in our DFT code (576 atoms): 295 s on one H100.", "dielectric-dependent r²SCAN hybrid single point of the host alone in the dipole's cell, with a search for lower electronic states, in our DFT code (576 atoms): 113 s on one H200.", "r²SCAN relaxation of the host alone in the perfect supercell, with a search for lower electronic states, in our DFT code (576 atoms): 41 s on one H100.", "r²SCAN relaxation of the defect in the perfect supercell, with a search for lower electronic states, in our DFT code, 4 runs (576 atoms): 97 to 126 s each on one H100.", "HSE06 single point of the defect in the perfect supercell, with a search for lower electronic states, in our DFT code, 3 runs (576 atoms): 352 to 444 s each on one H100.", "HSE06 single point of the host alone in the perfect supercell, with a search for lower electronic states, in our DFT code (576 atoms): 87 s on one H200.", "dielectric-dependent r²SCAN hybrid single point of the defect in the perfect supercell, with a search for lower electronic states, in our DFT code (576 atoms): 342 s on one H100.", "dielectric-dependent r²SCAN hybrid single point of the host alone in the perfect supercell, with a search for lower electronic states, in our DFT code (576 atoms): 114 s on one H200."]}